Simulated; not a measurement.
{"formula": "Tl2PdI2Cl4", "space_group": "C2/m", "property": "electric field gradients and quadrupole couplings", "method": {"name": "r²SCAN+rVV10", "program": "dft", "known_error": "In our tests on 74 crystals, 83 quadrupole couplings of various elements lay typically 10% from the measured ones, and within 25% four times in five, though small ones can be far off."}, "notes": ["The gradients are for atoms at rest. Vzz is the tensor's principal value of largest size. A coupling is the size of eQVzz/h, for the isotope's tabulated quadrupole moment Q (Stone, IAEA, INDC(NDS)-0833, 2021).", "Spin–orbit coupling is left out, which can move the gradients at and beside Tl and I. In our tests it moved some heavy elements' by next to nothing, and Bi's in Bi₂Se₃ by over half.", "We haven't compared a gradient at Tl with measurement, so the known error doesn't cover it."], "caution": "The crystal's structure or ground state is in some doubt; see the notes after the results.", "structure": {"cell": {"a": 11.119, "b": 7.118, "c": 8.761, "beta": 129.89}, "sites": [["Tl", "4i", 0.2543, 0, 0.7687], ["Pd", "2a", 0, 0, 0], ["I", "4i", 0.3335, 0, 0.3678], ["Cl", "8j", 0.0362, 0.2315, 0.8475]], "relaxed_in": "r²SCAN+rVV10", "starting_structure": "a calculated one, made by putting other elements into a structure from the Materials Project or the Crystallography Open Database and relaxing it with the learned potential PET-OMat"}, "values": {"sites": {"Tl": {"Vzz_1e21_V_per_m2": -3.87, "asymmetry": 0.47}, "Pd": {"Vzz_1e21_V_per_m2": null}, "I": {"Vzz_1e21_V_per_m2": 117, "asymmetry": 0.07, "isotope": "127I", "quadrupole_coupling_size_MHz": 1949, "highest_NQR_line_MHz": 584}, "Cl": {"Vzz_1e21_V_per_m2": 18.4, "asymmetry": 0.05, "Vzz_axis": "towards a neighbouring Pd", "isotope": "35Cl", "quadrupole_coupling_size_MHz": 36.3, "highest_NQR_line_MHz": 18.2}}}, "ground_state": {"method": "r²SCAN+rVV10", "program": "dft", "energy_above_hull_meV_per_atom": 15, "magnetic_order": "none"}, "notes_on_the_results": {"notes": ["In 10²¹ V/m², Vzz comes out as −7.05 (asymmetry 0.07) at Pd. That isn't given as a value, since it's what is left of large parts that cancel, on which our codes have disagreed.", "Among the atoms of Cl, Vzz lies along 2 different directions.", "By Löwdin's projections, Cl's p orbital along the axis of Vzz holds 1.61 electrons, and the two across it 1.89 each on average. These counts move charge from anions to cations, so they compare only between sites with like neighbours, and to about 0.03 electron. In our tests such counts followed large changes of a gradient, but not always those of about 10%.", "The remaining notes are on the crystal's structure and ground state.", "The crystal's relaxation moved far from the starting structure.", "In our tests on compounds of Rh, Ir, Pd, Pt or Au with oxygen or a halogen, so narrow a gap in r²SCAN+rVV10 was typically 45 to 65% narrower than HSE06's, which may itself be too wide."]}, "run_times": {"this_property": ["r²SCAN+rVV10 single point with electric field gradients (9 atoms, 160 k-points): 33 s on 4 vCPUs (Intel Xeon).", "r²SCAN+rVV10 single point (9 atoms, 160 k-points): 44 s on 4 vCPUs (Intel Xeon).", "Together these used 5.1 vCPU-minutes."]}}